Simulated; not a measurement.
{"fragment": "CH2CCCCH2", "formula": "C5H4", "face": "ScSi(010)", "about": "Part of a network of reactions for the thermal atomic layer deposition of ScSi on itself. The slab was cut from the crystal at rev-vdW-DF2's lattice (a = 3.975, b = 9.870, c = 3.658 Å), and is 7.6 Å thick, with its lowest 50% of atoms held and Sc and Si outermost. In rev-vdW-DF2 it had the lowest surface energy of 26 endings of 9 low-index faces that aren't polar, each in its smallest cell, at chemical potentials midway between those of the film's equilibria with its two neighbouring solids. In rev-vdW-DF2's tests of this slab with Cl, CO and an adatom, a finer k-mesh than the energies' moved an energy of adsorption by up to 0.01 eV (0.6%), a wider cell (where the site was the same) by 0.007 eV (0.3%), and more held layers by 0.02 eV (1.1%), where the percentages are of those energies' mean size. Its low work function can bring the program's warning of density in the vacuum, but 7.5 Å more vacuum moved the energies of HN(CH₃)₂, CH₃ and Br by at most 0.001 eV (0.1% of their binding).", "method": "Plane-wave PAW DFT. rev-vdW-DF2 made the structures and vibrations, from starts that learned potentials proposed, and r²SCAN+rVV10, optB88-vdW and RPBE are single points on those structures. optB88-vdW is close kin to rev-vdW-DF2, so their agreement shows little, and RPBE has no dispersion, so it binds large fragments too weakly. A star marks what is adsorbed. Each fragment is alone in its cell on a clean face, where a film that grows is crowded and rough. Energies are electronic, with no zero-point energy unless they say so. The slab is Sc32Si32, with its lowest 32 atoms held, in a cell of 1.16 nm² by 25 Å, with a dipole correction. Its k-mesh is 2×2 shifted for structures and 3×3 for energies, which are extrapolated from a Gaussian smearing of 0.2 eV. Each energy had a search for lower electronic states. rev-vdW-DF2's also tested for a magnet, and the other methods have spin only where it found one. Free molecules and solids were relaxed in rev-vdW-DF2 too, in cells and meshes of their own, and each method has one cutoff for them and the slab. Atoms count as bonded within 1.22 times the sum of their covalent radii plus 0.1 Å, and hollows of different stacking aren't told apart. Wavenumbers are with the slab held still, so by the reduced mass the stretch of a bond to one of its atoms is too low, by up to about half where that atom is much the lighter.", "search": "The learned potential PET-MAD relaxed 112 starts, which were made by docking it at random sites. It then tried 96 changes to the lowest. Another learned potential relaxed 144 more starts. DFT relaxed 3 of the proposed structures.", "known_errors": ["Against 9 binding energies of H, O and small molecules on Ru, Rh and Ir, derived from measurements, the mean absolute error was 0.33 eV (29% of the mean size) in rev-vdW-DF2, 0.49 (43%) in r²SCAN+rVV10, 0.33 (29%) in optB88-vdW and 0.29 (25%) in RPBE. In rev-vdW-DF2, all of them were too strong. RPBE's error is mostly that of NH₃ and two alkanes, which it binds too weakly or not at all. In rev-vdW-DF2, 7 differences between them of over 0.2 eV (0.61 on average) were 25% off, and 100% had the right sign. So rev-vdW-DF2 missed our pass mark (0.2 eV and 25%, with differences under 50% off and 85% right in sign). Trends between faces are barely tested. No measured case had a halogen, a precursor or a large ligand, or was on Mo or a compound.", "A random 75 early fragments were searched again, about three times as hard and from another seed. In rev-vdW-DF2 that found a state over 0.1 eV lower (3% of a mean formation energy) in 6 of them, by at most 0.8 eV. The larger ones among them had had about 50 to 65 starts on PET-MAD, where later ones have 112."], "first_starts_that_became_something_else_on_PET-MAD": {"cyclo[C(CCH2)CCH2]*": 2, "cyclo[C(CH2)CCCH2]*": 2}, "adsorption_energy_eV": {"reaction": "CH2CCCCH2(g) → CH2CCCCH2*", "rev-vdW-DF2": -3.39, "r²SCAN+rVV10": -3.64, "optB88-vdW": -3.44, "RPBE": -2.21, "range": "1.43 eV, 45% of their mean size (0.25 eV without RPBE)", "signs": "agree"}, "formation_energy_eV": {"reaction": "5 CH4(g) → CH2CCCCH2* + 8 H2(g)", "rev-vdW-DF2": 5.76, "r²SCAN+rVV10": 6.49, "optB88-vdW": 5.58, "RPBE": 7.2, "range": "1.62 eV, 26% of their mean size (0.91 eV without RPBE)", "signs": "agree"}, "desorption": {"about": "Whole, by detailed balance with an ideal gas, assuming that every collision sticks with no barrier, on 15 sites a nm². It may react sooner. The adsorbate's atoms vibrate harmonically on a rigid slab, with imaginary modes and those under 50 cm⁻¹ raised to that, which understates the entropy of what is loosely bound.", "°C": [200, 300, 400], "rev-vdW-DF2_zero_point_change_on_adsorbing_eV": 0.02, "free_energy_of_adsorption_at_10_Pa_eV": {"rev-vdW-DF2": [-2.04, -1.76, -1.48], "r²SCAN+rVV10": [-2.29, -2.01, -1.73], "optB88-vdW": [-2.09, -1.81, -1.53], "RPBE": [-0.86, -0.58, -0.3]}, "log10_rate_constant_per_s": {"rev-vdW-DF2": [-17.7, -11.5, -7.2], "r²SCAN+rVV10": [-20.4, -13.7, -9.0], "optB88-vdW": [-18.2, -11.9, -7.5], "RPBE": [-5.2, -1.2, 1.6], "range": [15.2, 12.5, 10.6], "range_without_RPBE": [2.7, 2.2, 1.8]}}, "in_rev-vdW-DF2": {"bonded": "C to 1 Sc (×2); C to 2 Sc (×2); C to 4 Sc and 1 Si", "bonds_to_the_slab_Å": {"C1–Sc(s)": [2.62], "C4–Sc(s)": [2.29, 2.4], "C5–Si(s)": [1.92], "C5–Sc(s)": [2.74, 2.76, 2.76, 2.76], "C6–Sc(s)": [2.29, 2.4], "C7–Sc(s)": [2.63]}, "own_bonds_Å": {"C1–H2": 1.09, "C1–H3": 1.1, "C1–C4": 1.38, "C4–C5": 1.44, "C5–C6": 1.44, "C6–C7": 1.38, "C7–H8": 1.09, "C7–H9": 1.1}, "bader_charge_e": -2.36, "bader_charges_e": {"C1": -0.21, "H2": -0.0, "H3": 0.0, "C4": -0.48, "C5": -0.97, "C6": -0.48, "C7": -0.21, "H8": -0.0, "H9": 0.0}, "work_function_eV": {"clean": 2.93, "with_it": 3.54}, "d_band_centre_of_the_bonded_atoms_when_clean_eV": 1.38, "largest_move_of_a_slab_atom_Å": 0.4, "wavenumbers_cm-1": "89 151 157 167 205 210 296 305 376 458 620 677 702 782 800 831 1026 1064 1115 1329 1372 1458 1471 2948 2952 3048 3049", "poses_and_their_eV_above_it_on_the_structures_mesh": [["C to 1 Sc (×2); C to 2 Sc (×2); C to 4 Sc and 1 Si", 0.0], ["C to 1 Sc (×2); C to 2 Sc (×2); C to 2 Sc and 1 Si", 0.21], ["C to 1 Sc (×2); C to 2 Sc (×2); C to 4 Sc and 1 Si", 0.22]], "structure_Å": "C1 0.00 0.00 2.59; H2 -0.70 0.77 2.93; H3 0.01 -0.93 3.19; C4 0.95 0.28 1.63; C5 1.87 -0.70 1.10; C6 2.80 -1.66 1.63; C7 3.74 -1.38 2.60; H8 4.45 -2.16 2.92; H9 3.72 -0.46 3.20; Sc(s) -0.70 -0.63 0.14; Sc(s) 1.60 1.87 0.12; Si(s) 1.88 -0.69 -0.82; Sc(s) 4.46 -0.76 0.15; Sc(s) 2.16 -3.26 0.12"}, "run_times": ["a search for a fragment's poses with the learned potential PET-MAD (73 atoms): 613 s on 16 vCPUs (Intel Xeon).", "relaxations with a learned potential, and not DFT (73 atoms): 24 s on one shared H100.", "rev-vdW-DF2 relaxation of a slab, 4 runs (64 to 73 atoms): 66 to 121 s each on 16 vCPUs (AMD EPYC, Intel Xeon).", "rev-vdW-DF2 single point on a slab, with a search for lower electronic states, 3 runs (64 to 73 atoms): 26 to 596 s each on 16 vCPUs (AMD EPYC, Intel Xeon).", "r²SCAN+rVV10 single point on a slab, with a search for lower electronic states, 2 runs (64 to 73 atoms): 98 to 99 s each on 16 vCPUs (AMD EPYC).", "optB88-vdW single point on a slab, with a search for lower electronic states, 2 runs (64 to 73 atoms): 34 to 143 s each on 16 vCPUs (AMD EPYC, Intel Xeon).", "RPBE single point on a slab, with a search for lower electronic states, 2 runs (64 to 73 atoms): 32 to 48 s each on 16 vCPUs (AMD EPYC, Intel Xeon).", "rev-vdW-DF2 force constants of an adsorbate by finite differences in the DFT code, 2 runs (73 atoms): 487 to 961 s each on 16 vCPUs (Intel Xeon)."]}